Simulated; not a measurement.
{"formula": "C9H13NO3", "space_group": "P-1", "property": "relaxed structure and formation energy", "method": {"name": "r²SCAN+rVV10", "program": "dft", "known_error": "On molecular and organic crystals with hydrogen in our tests, none with a Hubbard U, it put 14 formation energies 0.1 eV per atom below their measured enthalpies, and made volumes 5% too small, on average. Its competing phases and elements may have used any of our builds. Put on one zero, their energies agreed within 0.13 meV per atom in nine of ten, but about one magnetic run in fifty ended in another state."}, "notes": ["The hull is built from a list of measured and predicted phases of these elements, in the same method. Most of those were relaxed by a learned potential and then loosely by DFT, which in a few left the potential's cell as it was.", "The formation energy leaves out zero-point energy, which matters with so much hydrogen.", "The cohesive energy is relative to free atoms, and not to free molecules.", "An organic compound can lie far above the hull and still keep, since its bonds change only over high barriers.", "The groups are judged by their atoms' distances, and leave out bonds to metals.", "A label such as C1 counts that element's sites, in the structure's order.", "The formation energy is relative to graphite, H₂ molecules, O₂ molecules and N₂ molecules.", "Our list of phases has no other structure of this formula, so none was compared.", "In a crystal of molecules, the gap in r²SCAN+rVV10 was typically 35 to 45% narrower than by G₀W₀ in our tests."], "structure": {"cell": {"a": 6.986, "b": 7.34, "c": 8.619, "alpha": 80.93, "beta": 77.67, "gamma": 69.2}, "sites": [["C", "2i", 0.0416, 0.0589, 0.3003], ["C", "2i", 0.0934, 0.3322, 0.8095], ["C", "2i", 0.1449, 0.6017, 0.1761], ["C", "2i", 0.1811, 0.7995, 0.134], ["C", "2i", 0.1776, 0.1376, 0.7313], ["C", "2i", 0.218, 0.4933, 0.33], ["C", "2i", 0.2691, 0.0362, 0.2454], ["C", "2i", 0.3655, 0.8365, 0.1761], ["C", "2i", 0.4472, 0.3791, 0.3071], ["H", "2i", 0.1326, 0.3058, 0.9292], ["H", "2i", 0.1357, 0.3889, 0.3786], ["H", "2i", 0.1601, 0.441, 0.7428], ["H", "2i", 0.1712, 0.8431, 0.0077], ["H", "2i", 0.1814, 0.5915, 0.4236], ["H", "2i", 0.2236, 0.5098, 0.078], ["H", "2i", 0.2238, 0.1571, 0.6021], ["H", "2i", 0.2817, 0.1582, 0.1571], ["H", "2i", 0.3097, 0.0307, 0.7803], ["H", "2i", 0.3368, 0.0452, 0.3458], ["H", "2i", 0.3293, 0.7639, 0.5815], ["H", "2i", 0.4347, 0.7262, 0.267], ["H", "2i", 0.4865, 0.8323, 0.0721], ["O", "2i", 0.0839, 0.8212, 0.6077], ["O", "2i", 0.4392, 0.6397, 0.822], ["O", "2i", 0.4862, 0.7045, 0.5568], ["N", "2i", -0.001, 0.0706, 0.7677]], "relaxed_in": "r²SCAN+rVV10", "before_relaxation": {"source": "a measured one from the Crystallography Open Database", "space_group": "P-1", "cell": {"a": 7.146, "b": 7.591, "c": 8.851, "alpha": 82.68, "beta": 77.44, "gamma": 68.86}, "sites": [["C", "2i", 0.0317, 0.051, 0.2974], ["C", "2i", 0.0939, 0.3366, 0.8013], ["C", "2i", 0.1409, 0.6003, 0.1798], ["C", "2i", 0.174, 0.7904, 0.138], ["C", "2i", 0.1785, 0.1449, 0.728], ["C", "2i", 0.2149, 0.4988, 0.3267], ["C", "2i", 0.2539, 0.029, 0.241], ["C", "2i", 0.3518, 0.8315, 0.1781], ["C", "2i", 0.4398, 0.3853, 0.3021], ["H", "2i", 0.126, 0.32, 0.906], ["H", "2i", 0.147, 0.41, 0.368], ["H", "2i", 0.152, 0.427, 0.738], ["H", "2i", 0.166, 0.824, 0.029], ["H", "2i", 0.186, 0.582, 0.407], ["H", "2i", 0.209, 0.515, 0.094], ["H", "2i", 0.217, 0.154, 0.616], ["H", "2i", 0.259, 0.131, 0.154], ["H", "2i", 0.295, 0.054, 0.768], ["H", "2i", 0.313, 0.047, 0.325], ["H", "2i", 0.352, 0.743, 0.59], ["H", "2i", 0.407, 0.739, 0.264], ["H", "2i", 0.457, 0.82, 0.09], ["O", "2i", 0.0933, 0.8294, 0.613], ["O", "2i", 0.4494, 0.6369, 0.8216], ["O", "2i", 0.4961, 0.6943, 0.5685], ["N", "2i", 0.0049, 0.079, 0.7666]]}}, "values": {"formation_energy_eV_per_atom": -0.357, "energy_above_hull_meV_per_atom": 120, "cohesive_energy_eV_per_atom": 4.71, "band_gap_eV": 4.88, "gap_is_direct": false, "least_direct_gap_eV": 4.95, "density_g_per_cm3": 1.51, "volume_Å3_per_atom": 7.73, "magnetic_order": "none", "covalent_groups_of_non_metals_per_formula_unit": {"C9H13NO3": 1}, "dimensions_of_bonding": 0, "is_polar": false, "nearest_neighbours_Å": {"H–O": 1.01, "C–H": 1.09, "C–O": 1.22, "C–N": 1.33}, "neighbours": {"C1": "1 O at 1.24 Å, 1 N at 1.33 Å (O–C–N 127°) and 1 C at 1.51 Å", "C2, C6, C7 and C8": "2 H at 1.09 to 1.10 Å (105 to 108° apart) and 2 C at 1.51 to 1.54 Å (C–C–C 104 to 113°)", "C3": "1 H at 1.09 Å and 3 C (1 at 1.52 and 2 at 1.54 Å)", "C4": "1 H at 1.09 Å, 1 N at 1.47 Å and 2 C at 1.53 and 1.54 Å", "C5": "2 H at 1.09 Å (108° apart), 1 N at 1.45 Å and 1 C at 1.54 Å (N–C–C 103°)", "C9": "2 O at 1.22 and 1.33 Å (123° apart) and 1 C at 1.51 Å", "H1, H2, H3, H4, H5, H6, H7, H8, H9, H10, H12 and H13": "1 C at 1.09 to 1.10 Å", "H11": "1 O at 1.01 Å, facing 1 O at 1.59 Å (O–H···O 169°)", "O1 and O2": "1 C at 1.22 to 1.24 Å", "O3": "1 H at 1.01 Å and 1 C at 1.33 Å", "N": "3 C (1 at 1.33, 1 at 1.45 and 1 at 1.47 Å)"}, "lowest_mixture_of_other_formulas": [{"formula": "C", "share_of_atoms": 0.308}, {"formula": "NH3·H2O", "space_group": "Pbca", "share_of_atoms": 0.269, "formation_energy_eV_per_atom": -0.675}, {"formula": "H2O", "space_group": "R-3", "share_of_atoms": 0.231, "formation_energy_eV_per_atom": -1.067, "structure_is_from": "the Materials Project"}, {"formula": "CH4", "space_group": "I-43m", "share_of_atoms": 0.192, "formation_energy_eV_per_atom": -0.258, "structure_is_from": "the Materials Project"}], "energy_above_that_mixture_meV_per_atom": 120}, "measured": ["Measured at 296 K: a = 7.146 Å, b = 7.591 Å, c = 8.851 Å, α = 82.68°, β = 77.44° and γ = 68.86° (Gerkin, Acta Crystallographica C, 1999; COD 2008072). The relaxed volume is 7.9% smaller. In the measured cell, the relaxed fractional coordinates put every atom but H within 0.16 Å of its measured place, and every H within 0.32 Å. A measured place of H is often rough, above all where it was found with X-rays, which hardly see H and put it too near the atom that it is bonded to."], "notes_on_the_results": {"notes": ["DFT reaches this structure both by itself and after a learned potential has taken the relaxation's first steps. No distortion of lower symmetry was looked for, except any that an order of spins or orbitals brings, so the crystal may be unstable against one.", "Its volume ends 8% smaller than in the measured structure from which it began. The calculation leaves out thermal and zero-point expansion.", "The strongest bonds, judged by their lengths, form separate C₉H₁₃O₃N groups, and the shortest contact between those is H–O at 1.59 Å. Between atoms other than H it is O–O at 2.59 Å.", "No moments survive from a start with parallel spins.", "The band gap is indirect, from the zone-boundary point k = (0, 0.5, 0) to the zone-boundary point k = (0.5, 0.5, 0). The least direct gap lies at a point near k = (0.34, 0.56, −0.02). Here k is in the reciprocal axes of the conventional cell."]}, "run_times": {"relaxation_and_ground_state": ["The learned potential PET-MAD, first guess at the structure, which DFT may not use (52 atoms): 36 s on 4 vCPUs (AMD EPYC).", "r²SCAN+rVV10 single point, 2 runs (52 atoms, 24 k-points, spin-polarised): 7 to 22 s each on 16 vCPUs.", "r²SCAN+rVV10 relaxation, 5 runs (52 atoms): from 11 s (18 k-points, 11 steps) to 20 s (100 k-points, 2 steps) on 16 vCPUs, summing to 80 s.", "r²SCAN+rVV10 single point with band energies, 3 runs (52 atoms, 36 k-points): from 6 s (bands at 15 k-points) to 30 s (bands at 117 k-points) on 16 vCPUs, summing to 63 s.", "Together these used 48 vCPU-minutes."]}}